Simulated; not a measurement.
{"property": "capture of carriers at a defect's level", "host": "germanium", "formula": "Ge", "space_group": "Fd-3m", "defect": "B on a site of Ge next to S on a site of Ge", "symbol": "B_Ge–S_Ge", "level": "(+1/0)", "series": ["Capture at the levels of B_Ge–S_Ge in germanium", "Capture at the (+1/0) level of B_Ge in germanium, alone and with a neighbouring defect", "Capture at the (+1/0) level of S_Ge in germanium, alone and with a neighbouring defect"], "method": "Every value is calculated by DFT, and not measured, in our plane-wave PAW DFT code. Each is under its method's name: the screened hybrid HSE06; DD-r²SCAN, which is r²SCAN with a share of 1/ε∞ = 0.065 of unscreened exact exchange; the middle-range hybrid HISS; or plain r²SCAN, whose gap is too narrow. The cell has 216 sites, on the measured lattice (at 298 K, doi:10.1107/S0021889875010965), with a shifted 2×2×2 k-mesh and smooth cutoffs centred on 360 eV (HSE06 and HISS) and 390 eV (DD-r²SCAN and r²SCAN). The defect's runs and the band edges take large frozen cores for Ge. Each charge's start came from a search of many sites, shapes and spins in r²SCAN and HSE06, on an earlier build. HSE06 relaxed those starts. To find two states that a downhill path joins, one charge's structure is then given the other charge and relaxed. Each method relaxed both states at those spins, and followed each along the line through the minima, with closed shells kept unpolarised. Lower electronic states were searched for at both minima's structures, and not at the other points. The points take a looser SCF tolerance than the default, which moved a test's energy by under 0.2 meV. Where the carrier leaves its orbital on the defect, the difference of the two curves is extended as a straight line. Levels have Kumagai and Oba's correction (Phys. Rev. B 89, 195205), and count from that method's own band edges. Cross-sections follow Alkauskas, Yan and Van de Walle (Phys. Rev. B 90, 075202), on each method's anharmonic curves. All take HSE06's electron–phonon coupling with the bands within 26 meV of the edge, uncorrected for the cell's charge, and a point charge's Sommerfeld factor at HSE06's harmonic mean mass. That analysis is by our own code. There is no spin–orbit coupling, dispersion term, vibrational entropy or narrowing of the gap by vibrations.", "lab_check": {"result": "This kind missed most of the marks that were set before it was compared with measurements. Only its levels passed. The figures are HSE06's, mostly for Si, Ge and GaN, and no gate oxide or silicon nitride was checked.", "levels": "Passed in HSE06 and DD-r²SCAN, and missed in the other two. 55 of 57 were found, and missed by 0.13 eV on average (10% of the gap), and by up to 0.67. DD-r²SCAN's missed by 0.13, HISS's by 0.18 and r²SCAN's by 0.28. Differences within a host missed by 0.14 eV, which is 90% of their mean size, though those over 0.2 eV had the right sign in 93% of pairs. The only three in oxides (Ga₂O₃ and ZnO) were all about 0.4 eV too shallow (34 to 71% of their depth). HSE06's gaps of GaN and AlN are 8% too narrow, and the other hybrids' 5 to 16% too wide. Oxides' gaps may be further off.", "relaxation_energies": "Missed. 20 were too large by 0.17 eV on average (53% of the measured mean), as an offset and not a factor, and the other hybrids' were larger still. In GaN about 0.07 eV of that comes from how the measured ones are defined. Changes within a host were good to 28%, and those over 0.1 eV had the right sign in 96% of pairs. Ten phonon energies were 37% too low, largely as they leave out the ions beyond the cell.", "light": "Missed. All 16 energies were too low, by 0.45 eV on average (17%; DD-r²SCAN's missed by 12% and HISS's by 11%) and by up to 1.3 in ZnO, though changes over 0.2 eV within a host all had the right sign. Ten widths in GaN were within 11% on average, but their order was unreliable.", "cross_sections": "Missed badly. 30 of 44 got a value. The 16 that release under three times their relaxation energy were off by a median factor of 10, and by up to 10⁵. The other 14 were off by a median factor of about 6,000, and by up to 10¹⁰ or more, nearly all too low, as were all 7 at attractive centres.", "barriers": "Missed. The cross-sections' own had a value for only 11, which missed by 0.02 eV on average, or as much as their size. Of the 16 classical barriers on the curves, 8 were under 0.1 eV, and the rest were 0.12 to 2.3 eV. So a high barrier or a small cross-section here doesn't show that the real capture is slow."}, "known_error": "A random sample, of 69 levels of 25 defects, was repeated in HSE06 in a cell about twice as large, at one k-point. In gaps over 2 eV the levels moved by 0.3% of the gap on average, the relaxation energies by 1.5% of their mean and the barriers by 5% of theirs. In narrower gaps those were 1.3%, 7% and 27%, the last mostly in a few cases. Cross-sections typically moved under twofold, but at worst by over 10⁵ (in Ge). By the later, fuller set of those repeats, about one in nine distances between the minima, and one in seven Huang–Rhys factors, moved by 10% or more. Searching 26 crossings in all coordinates changed their barriers by about 20% of their mean, and lowered 5 by over 0.1 eV. In a small cell, VASP's HSE06 repeated 172 sums of the two relaxation energies to 0.3% of their mean in the wider gaps, and to 0.5% in the narrower. In one more it ended in another electronic state, and was 55% higher. A barrier that rests on an extended curve is rough. Searching 61 defects again, with three times the random moves, found a lower state at 7 of their 183 stable charges (4%).", "definitions": "Q is the mass-weighted distance along the straight line from the higher charge's minimum (x = 0) to the lower's (x = 1). A charge's relaxation energy is its energy at the other's structure above its own minimum. Its phonon energy is from the cell's curvature along Q about that minimum, and its Huang–Rhys factor counts the phonons in its relaxation. A barrier on the curves is the least classical energy at which the two states meet, with the carrier at its band's edge. Tunnelling or a crossing off the line can make a real activation energy far lower, and a repulsive centre's field adds to it. Marcus's is (released − λ)²/4λ, for the mean relaxation energy λ, where the two are within twofold. A capture is inverted if it releases more than the final charge's relaxation energy. Light's energies are vertical ones, between the level and that band's edge. They're given where they lie in the gap and both charges keep the carrier on the defect, and don't show that it glows. A width is at half height, for a Gaussian. It takes one vibration along the line for all those in the cell, and so is narrower than they would give wherever soft and stiff ones both take part. A cross-section is for direct capture by many phonons alone, into one final structure, and is the coefficient over √(3kT/m), with the density-of-states mass. It leaves out capture through excited or hydrogen-like states, other vibrations, Auger capture and light, so a real one can be far larger. The carrier is taken to be in its band, though many oxides trap holes by themselves. A host's atom between the sites, with an empty site beside it, has sometimes just swung aside by about 1 Å, with its bonds whole. A small v is a vacancy.", "notes_with_values_in_HSE06_unless_they_name_another_method": ["Some of these results are doubtful; see the notes after them."], "band_gap_eV": {"HSE06": 0.79, "DD-r²SCAN": 0.7, "HISS": 1.06, "r²SCAN": 0.45}, "level_above_valence_band_eV": {"HSE06": 0.39, "DD-r²SCAN": 0.29, "HISS": 0.52, "r²SCAN": 0.17}, "distance_between_the_minima_u½Å": {"HSE06": 3.51, "DD-r²SCAN": 3.47, "HISS": 3.84, "r²SCAN": 3.1}, "longest_move_of_an_atom_Å": {"HSE06": 0.25, "DD-r²SCAN": 0.26, "HISS": 0.31, "r²SCAN": 0.22}, "states": [{"charge": 1, "net_spin_μB": 0, "structure_in_HSE06": "One S lies on a 4-fold site of Ge, with 1 B at 2.10 Å and 3 Ge at 2.56 Å. One B lies on a 4-fold site of Ge, with 1 S at 2.10 Å and 3 Ge at 2.16 Å. Those two atoms are 2.10 Å apart.", "relaxation_energy_eV": {"HSE06": 0.26, "DD-r²SCAN": 0.24, "HISS": 0.32, "r²SCAN": 0.18}, "phonon_energy_meV": {"HSE06": 15, "DD-r²SCAN": 14, "HISS": 16, "r²SCAN": 14}, "Huang_Rhys_factor": {"HSE06": 18.0, "DD-r²SCAN": 17.0, "HISS": 21.0, "r²SCAN": 13.0}}, {"charge": 0, "net_spin_μB": 1, "structure_in_HSE06": "One S lies 0.46 Å from a 4-fold site of Ge, with 1 B at 2.01 Å and 3 Ge at 2.47 to 2.92 Å. One B lies on a 4-fold site of Ge, with 1 S at 2.01 Å and 3 Ge at 2.12 to 2.18 Å. Those two atoms are 2.01 Å apart.", "relaxation_energy_eV": {"HSE06": 0.09, "DD-r²SCAN": 0.09, "HISS": 0.2, "r²SCAN": 0.04}, "phonon_energy_meV": {"HSE06": 13, "DD-r²SCAN": 13, "HISS": 15, "r²SCAN": 11}, "Huang_Rhys_factor": {"HSE06": 7.3, "DD-r²SCAN": 7.0, "HISS": 14.0, "r²SCAN": 3.3}}], "electron_capture": {"reaction": "B_Ge–S_Ge(+1) + e⁻ → B_Ge–S_Ge(0)", "centre": "attractive", "energy_released_eV": {"HSE06": 0.4, "DD-r²SCAN": 0.41, "HISS": 0.54, "r²SCAN": 0.27}, "barrier_on_the_curves_eV": {"HSE06": "not found, as the level stops moving", "DD-r²SCAN": "not found, as the level stops moving", "HISS": "not found, as the level stops moving", "r²SCAN": "not found, as the level stops moving"}, "Marcus's_barrier_eV": {"HISS": 0.07}, "emitted_light_eV": {"HSE06": 0.31, "DD-r²SCAN": 0.32, "HISS": 0.34, "r²SCAN": 0.24}, "absorbed_light_that_frees_the_carrier_eV": {"HSE06": 0.66, "DD-r²SCAN": 0.66, "HISS": 0.87}, "no_cross_section": "The curves give none."}, "hole_capture": {"reaction": "B_Ge–S_Ge(0) + h⁺ → B_Ge–S_Ge(+1)", "centre": "neutral", "energy_released_eV": {"HSE06": 0.39, "DD-r²SCAN": 0.29, "HISS": 0.52, "r²SCAN": 0.17}, "barrier_rests_on_an_extended_curve_in": "DD-r²SCAN", "barrier_on_the_curves_eV": {"HSE06": 0.02, "DD-r²SCAN": 0.0, "HISS": 0.06, "r²SCAN": 0.0}, "Marcus's_barrier_eV": {"HISS": 0.06}, "emitted_light_eV": {"HSE06": 0.13, "HISS": 0.2}, "its_width_at_0_K_eV": {"HISS": 0.13}, "absorbed_light_that_frees_the_carrier_eV": {"HSE06": 0.48, "DD-r²SCAN": 0.38, "HISS": 0.72, "r²SCAN": 0.21}, "direct_multiphonon_cross_section_at_300_K_cm²": {"HSE06": 3.8e-15, "DD-r²SCAN": 5.5e-15, "HISS": 1.7e-15, "r²SCAN": 3.1e-15}, "its_range_among_the_hybrids_in_decades": 0.5, "in_HSE06": {"coupling_eV_per_u½Å": 0.0068, "coupling_taken_at": "B_Ge–S_Ge(+1)", "Sommerfeld_factor_at_300_K": 1.0, "coefficient_at_300_K_cm³_per_s": 7.2e-08, "cross_section_cm²": {"150 K": 3.6e-15, "450 K": 3.3e-15}, "its_activation_energy_near_300_K_eV": -0.01}}, "agreement_between_methods": {"the_level_lies": {"in the gap's lower half": "HSE06, DD-r²SCAN, HISS and r²SCAN"}, "the_electron's_capture_is": {"inverted": "HSE06, DD-r²SCAN, HISS and r²SCAN"}, "the_hole's_capture_is": {"inverted": "HSE06, DD-r²SCAN and HISS", "not inverted": "r²SCAN"}, "range_of_λ_among_the_hybrids_as_percent_of_its_mean": 48}, "atoms_in_HSE06": {"orbital_that_takes_the_carrier": "By Löwdin's projections at x = 0.5 and one k-point, which can make like atoms differ, it has 30% on Ge4 (mostly p) and 10% on S1 (mostly s), and 21% on the half of the atoms that is furthest from the defect.", "bonds_and_near_distances_that_change_most_Å_from_+1_to_0": ["Ge4–S1 2.565 → 2.919", "Ge5–S1 2.565 → 2.468", "Ge6–S1 2.565 → 2.468", "S1–B1 2.097 → 2.015", "Ge4–Ge7 2.483 → 2.426", "Ge7–Ge8 2.482 → 2.439"], "columns": "atom | place at x = 0, in Å from the defect's middle | move to x = 1, in Å | moments at x = 0 and 1, in μB", "nearest_atoms": ["S1 | -0.60 0.60 -0.60 | -0.11 -0.16 0.16 | 0.00 0.10", "B1 | 0.60 -0.60 0.60 | -0.08 -0.07 0.07 | 0.00 0.01", "Ge1 | -0.62 -1.87 1.87 | -0.01 -0.07 0.07 | 0.00 0.01", "Ge2 | 1.87 0.62 1.87 | -0.03 -0.02 -0.01 | 0.00 0.00", "Ge3 | 1.87 -1.87 -0.62 | -0.03 0.01 0.02 | 0.00 0.00", "Ge4 | 0.69 2.17 -2.17 | -0.01 0.09 -0.09 | 0.00 0.38", "Ge5 | -2.17 2.17 0.69 | 0.01 -0.08 0.01 | 0.00 0.02", "Ge6 | -2.17 -0.69 -2.17 | 0.01 -0.01 0.08 | 0.00 0.02", "Ge7 | -0.81 3.57 -3.57 | 0.06 0.08 -0.08 | 0.00 0.06", "Ge8 | 0.66 4.99 -4.99 | 0.01 0.07 -0.07 | 0.00 0.04"]}, "curves_in_HSE06": {"columns": "x | Q in u½Å | the cell's energy in eV above its own minimum, of B_Ge–S_Ge(+1) | of B_Ge–S_Ge(0). Brackets mark a point that the curve leaves out, as one charge's electrons are changing their state there or before it, and a dash one that wasn't obtained.", "points": ["-1.94 | -6.81 | 2.689 | 2.677", "-1.58 | -5.56 | 1.479 | 1.504", "-1.18 | -4.13 | 0.674 | 0.737", "-0.69 | -2.43 | 0.191 | 0.287", "0.00 | 0.00 | 0.000 | 0.092", "0.25 | 0.88 | 0.019 | 0.073", "0.50 | 1.76 | 0.071 | 0.045", "0.75 | 2.63 | 0.152 | 0.014", "1.00 | 3.51 | 0.258 | 0.000", "1.83 | 6.42 | 0.759 | 0.178", "2.51 | 8.82 | 1.318 | 0.598", "3.32 | 11.65 | (2.163) | 1.387", "4.21 | 14.77 | – | 2.585"]}, "host_crystal": {"primitive_cell_Å": ["0.0000 2.8289 -2.8289", "-2.8285 -2.8288 0.0000", "0.0000 2.8289 2.8289"], "supercell_matrix": [[3, 6, 3], [3, 0, 3], [3, 0, -3]], "nearest_image_Å": 17, "means_over_directions_in_HSE06": {"optical_permittivity": 15.36, "static_permittivity": 15.4}, "masses_of_one_band_and_valley_in_HSE06": {"electron": {"density_of_states": 0.21, "harmonic_mean": 0.12}, "hole": {"density_of_states": 0.39, "harmonic_mean": 0.077}}}, "notes_on_the_results": {"notes_with_values_in_HSE06_unless_they_name_another_method": ["In HSE06, DD-r²SCAN, HISS and r²SCAN the level stops moving along the line before it reaches the conduction band. An excited state, which an extended curve may follow, or other motions could still take it there, so this doesn't show that electrons are captured slowly.", "In HSE06, DD-r²SCAN, HISS and r²SCAN the carrier moves to other atoms on the way to the conduction band, and the curves follow it. Its first orbital might still reach the band."]}, "run_times": ["HSE06 relaxation and search for lower electronic states in our DFT code, 3 runs (216 atoms): 34 to 53 s each on one H100.", "HSE06 in our DFT code: both charges' relaxations, the points of both curves, and the searches for lower electronic states (216 atoms): 385 s on one H100.", "HSE06 relaxation of the perfect supercell, and band edges in the primitive cell, in our DFT code (216 atoms): 15 s on one H100.", "HSE06 electron–phonon couplings with the band edges in our DFT code (216 atoms): 269 s on one H100.", "DD-r²SCAN in our DFT code: both charges' relaxations, the points of both curves, and the searches for lower electronic states (216 atoms): 563 s on one H100.", "DD-r²SCAN relaxation of the perfect supercell, and band edges in the primitive cell, in our DFT code (216 atoms): 21 s on one H200.", "HISS in our DFT code: both charges' relaxations, the points of both curves, and the searches for lower electronic states (216 atoms): 486 s on one H100.", "HISS relaxation of the perfect supercell, and band edges in the primitive cell, in our DFT code (216 atoms): 36 s on one H200.", "r²SCAN in our DFT code: both charges' relaxations, the points of both curves, and the searches for lower electronic states (216 atoms): 3,981 s on 32 vCPUs (AMD EPYC 9755).", "r²SCAN relaxation of the perfect supercell, and band edges in the primitive cell, in our DFT code (216 atoms): 46 s on 32 vCPUs (AMD EPYC)."]}